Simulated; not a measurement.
{"formula": "Ba4SrF10", "space_group": "I4/m", "property": "Seebeck coefficient against doping and temperature", "of": {"carriers": "holes"}, "method": {"name": "Boltzmann equation at a constant relaxation time, on HSE06's bands with spin–orbit coupling, as our own script fitted them to its levels and r²SCAN's", "program": "The DFT code and BoltzTraP2 26.3.1", "known_error": "In our only tests with gaps over 1 eV in r²SCAN, on three oxides and TiCoSb, whose gaps reach 2.2 eV, it fell short of all 14 measured coefficients, typically by a third."}, "notes": ["BoltzTraP2 interpolated the bands from 70 k-points that symmetry leaves distinct, and misses further points near the edges by about 3 meV.", "Each mass is that of one parabolic band with as many holes and the same conductivity or Seebeck coefficient.", "The values without an axis are for grains of all orientations side by side.", "While one sign of carrier conducts, the coefficient depends on how the relaxation time changes with energy, and not on its length. The second set of values has scattering in proportion to the density of states, which in doped crystals missed measurements by more, nearly always falling short, and sometimes had the wrong sign.", "Doping only moves the Fermi level in the static crystal's bands, which is crude at 10²¹ per cm³. Phonon drag and polarons are left out, and whether the crystal can be so doped or so heated isn't calculated.", "The remaining notes are on the crystal's structure and ground state.", "The gap of a halide in r²SCAN is typically 25 to 35% too narrow, by our tests."], "caution": "Some of these results are doubtful; see the notes after them.", "values": {"net_doping_per_cm3": [1e+18, 1e+19, 1e+20, 1e+21], "seebeck_coefficient_microvolt_per_K": {"300 K": [837, 638, 440, 241], "600 K": [888, 690, 491, 293], "900 K": [928, 730, 531, 333]}, "seebeck_coefficient_with_scattering_by_density_of_states_microvolt_per_K": {"300 K": [806, 608, 410, 215], "600 K": [879, 681, 483, 285], "900 K": [929, 732, 533, 336]}, "seebeck_coefficient_by_axis_microvolt_per_K": {"a": {"300 K": [846, 647, 449, 252], "600 K": [907, 709, 511, 313], "900 K": [946, 749, 550, 352]}, "c": {"300 K": [831, 633, 434, 233], "600 K": [872, 674, 475, 276], "900 K": [909, 711, 513, 314]}}, "conductivity_over_relaxation_time_1e18_per_ohm_m_s": {"300 K": [0.0017, 0.017, 0.17, 1.6], "600 K": [0.00093, 0.0093, 0.092, 0.89], "900 K": [0.00066, 0.0066, 0.065, 0.64]}, "conductivity_over_relaxation_time_by_axis_1e18_per_ohm_m_s": {"a": {"300 K": [0.001, 0.01, 0.1, 0.95], "600 K": [0.00063, 0.0063, 0.063, 0.61], "900 K": [0.00049, 0.0049, 0.049, 0.48]}, "c": {"300 K": [0.0031, 0.031, 0.3, 2.9], "600 K": [0.0015, 0.015, 0.15, 1.5], "900 K": [0.00099, 0.0099, 0.099, 0.96]}}, "fermi_level_below_the_valence_band_top_eV": {"300 K": [-0.21, -0.15, -0.09, -0.03], "600 K": [-0.46, -0.34, -0.23, -0.1], "900 K": [-0.73, -0.55, -0.38, -0.19]}, "conductivity_mass_in_electron_masses": {"300 K": [17, 17, 17, 18], "600 K": [30, 30, 30, 32], "900 K": [43, 43, 43, 44]}, "seebeck_mass_in_electron_masses": {"300 K": [14, 14, 14, 14], "600 K": [11, 11, 11, 10], "900 K": [9.6, 9.6, 9.6, 9.5]}, "highest_power_factor_over_relaxation_time_1e10_W_per_m_K2_s": {"300 K": 9.2, "600 K": 7.6, "900 K": 7.1}, "doping_at_that_power_factor_per_cm3": {"300 K": 1e+21, "600 K": 1e+21, "900 K": 1e+21}, "seebeck_coefficient_at_that_power_factor_microvolt_per_K": {"300 K": 241, "600 K": 293, "900 K": 333}, "gap_of_these_bands_eV": 8.73}, "structure": {"cell": {"a": 9.664, "c": 6.119}, "sites": [["Ba", "8h", 0.2024, 0.3991, 0], ["Sr", "2a", 0, 0, 0], ["F", "4d", 0, 0.5, 0.25], ["F", "16i", 0.0967, 0.1931, 0.2406]], "relaxed_in": "r²SCAN", "starting_structure": "a calculated one from the Alexandria database"}, "ground_state": {"method": "r²SCAN", "program": "dft", "energy_above_hull_meV_per_atom": 8, "magnetic_order": "none"}, "notes_on_the_results": {"notes": ["The holes are so heavy that they may hop rather than move in bands, which the calculation assumes.", "The bands are r²SCAN's, corrected by a fit to HSE06's own levels at 36 k-points. Near the edges the fit misses a point that is left out of it by about 2 meV, on average.", "The bands have a gap of 8.73 eV, against a gap of 7.38 eV in r²SCAN with spin–orbit coupling.", "Within 0.3 eV of their top, the valence bands have maxima at a point near k = (0.01, 0.49, 0) (4 valleys), at a point near k = (0.26, 0.26, 0.53) (one valley, 0.01 eV lower), at the zone-boundary point k = (0.5, 0, 0.5) (one valley, 0.03 eV lower), at the zone-boundary point k = (1, 0, 0) (one valley, 0.03 eV lower) and further off at other points. Here k is in the reciprocal axes of the conventional cell. Valleys with a barrier of under 15 meV between them count as one.", "The highest power factor is sought among the dopings of 10¹⁷ to 10²¹ per cm³ that give the coefficient the carriers' own sign, and leave the Fermi level within 0.5 eV of the gap. At 300, 600 and 900 K it is still rising at one of those limits."]}, "run_times": {"this_property": ["r²SCAN+SOC single point with band energies, 5 runs (15 atoms, 32 k-points): from 9 s (bands at 4 k-points) to 50 s (bands at 60 k-points) on 16 vCPUs (Intel Xeon), summing to 1.9 min.", "Gaussian-process model of a hybrid's correction to the bands, 3 runs: 1 s each on 4 vCPUs (AMD EPYC), summing to 3 s.", "HSE06+SOC single point with band energies, 3 runs (15 atoms, 3×3×3 k-mesh, light settings): from 2.0 min (bands at 12 k-points) to 2.8 min (bands at 9 k-points) on 16 vCPUs (Intel Xeon), summing to 7.5 min.", "BoltzTraP2, band interpolation and Boltzmann transport (15 atoms, 34 bands, 70 irreducible k-points): 10 s on 4 vCPUs (AMD EPYC).", "BoltzTraP2, band interpolation and search for valleys (15 atoms, 34 bands, 70 irreducible k-points): 4 s on 4 vCPUs (AMD EPYC).", "Together these used 2.5 vCPU-hours."]}}